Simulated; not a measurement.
{"material": "amorphous Hf₀.₆Y₀.₄O₁.₅₄N₀.₁₇ on SiGe", "family": "amorphous insulators on silicon, germanium and other cubic channels", "design": {"channel": "SiGe", "host": "Hf", "guest": "Y", "share": 0.4, "nitrogen": 0.1}, "what": "one periodic stack of amorphous Hf₀.₆Y₀.₄O₁.₅₄N₀.₁₇ and SiGe(001), with two interfaces", "formula": "Hf26Y17Ge44N9O80Si44", "method": "A stack is periodic, with two abrupt interfaces on SiGe(001), and has no native oxide, interlayer, hydrogen or fixed charge. The insulator has just enough extra anions to take the electrons of the faces' cut bonds. The channel is an unstrained, ordered cell of eight atoms, and not a random alloy. The insulator was melted and quenched between the faces by the learned potential PET-MAD, with every mass set to 25 u, under restraints that keep the channel whole, its back bonds free of anions, the anions apart and the film unpolarised. Then r²SCAN relaxed it for up to about eight steps at one k-point, with the channel's inner planes held, and lined up the two sides by the potentials at their atoms. The insulator's edges are medians over 6 cells of the glass alone, which PET-MAD quenched and r²SCAN relaxed. They are from PBE0 with 1/ε∞ of exact exchange, in one snapshot of PET-MAD's zero-point and 300 K vibrations. The channel's edges are HSE06's at r²SCAN's lattice, with the valence edge raised as spin–orbit coupling raises r²SCAN's. The code is our DFT code, but for the channel's lattice and spin–orbit shift and the glass's ε∞, which are VASP's.", "check_against_measurements": {"summary": "This method failed its check, against internal photoemission from one group on 12 channels and photoemission from seven groups on silicon. Between channels, a change in the insulator's conduction edge over the channel's valence edge was 0.68 eV off (root mean square), where 0.5 was allowed and predicting no change gives 0.70. A change of insulator was 0.69 eV off for electrons, against 0.64, and 0.87 for holes, against 0.92. Without silica, both were about twice as far off as predicting no change. Against internal photoemission, the conduction edges of insulators other than silica lay 0.5 eV too low on silicon, on average, and 0.5 eV too high on germanium. Barriers for holes were 0.7 eV too high on average, and Al₂O₃'s and HfO₂'s on silicon 0.9 to 2.3 eV too high. Nine of the alloy channels weren't compared, SiGe among them. The channel's gap, which the barrier for electrons subtracts, is unchecked, as are the density, the permittivity and the bonds.", "properties": {}}, "caveats": ["The potential feels no long-range field, and it sets where the ions near the interface end up, and so the interface's dipole. Melting eight pairs again in r²SCAN moved their mean barriers by up to 0.7 eV, and the standard errors leave that out.", "A stack has a gap if r²SCAN gives it over 0.3 eV at its one k-point. The others are averaged in, and the mean is unsound if they are the majority.", "By our own rule, a cell is partly crystallised if its cations' strongest Bragg peak is over half a perfect crystal's. Glassy ones have 0.15 to 0.4 of it, and some lie between.", "The hybrid's gaps of these glasses can miss those of real films by about 2 eV either way. Silica's is 9.9 eV against a measured 8.9 (Afanas'ev and Stesmans, 2000)."], "this_stack": {"electron_barrier_ev": 1.33, "hole_barrier_ev": 3.007, "r2scan_gap_at_one_k_point_ev": 0.848}, "mean_of_all_stacks": {"electron_barrier_ev": 1.883, "hole_barrier_ev": 2.455, "percent_with_a_gap": 90.0}, "partly_crystallised": false, "strongest_bragg_peak_of_the_cations": 0.372, "mean_atom_of_the_channel_faces": {"bonds_to_insulator_anions": 2.125, "bonds_to_insulator_cations": 0.062, "bonds_along_the_face": 0.0, "share_with_under_four_bonds": 0.0}, "largest_force_left_ev_angstrom": 0.279, "quench_ps": 13.8, "structure_from_learned_potential": {"lattice_angstrom": [[11.106, 0.0, 0.0], [0.0, 11.106, 0.0], [0.0, 0.0, 30.41]], "sites_fractional": [["Si", 0.9582, 0.9875, 0.4636], ["Ge", 0.2476, 0.2723, 0.4502], ["Si", 0.0533, 0.547, 0.4608], ["Ge", 0.2408, 0.7664, 0.4444], ["Si", 0.5495, 0.0295, 0.4652], ["Ge", 0.7403, 0.2569, 0.4505], ["Si", 0.4596, 0.4896, 0.4801], ["Ge", 0.7676, 0.7531, 0.4634], ["Si", 0.1208, 0.3967, 0.4068], ["Ge", 0.3881, 0.1193, 0.4168], ["Si", 0.1014, 0.8949, 0.4101], ["Ge", 0.3959, 0.6284, 0.4149], ["Si", 0.6037, 0.3924, 0.4149], ["Ge", 0.8773, 0.1271, 0.4102], ["Si", 0.6302, 0.8779, 0.4159], ["Ge", 0.8896, 0.6275, 0.4148], ["Si", 0.0045, 0.2536, 0.3659], ["Ge", 0.2475, 0.0065, 0.3676], ["Si", 0.002, 0.7523, 0.3652], ["Ge", 0.259, 0.5125, 0.3649], ["Si", 0.5022, 0.2535, 0.3676], ["Ge", 0.7484, 0.0004, 0.3658], ["Si", 0.5107, 0.7548, 0.3672], ["Ge", 0.7477, 0.5028, 0.3691], ["Si", 0.1223, 0.125, 0.3196], ["Ge", 0.3778, 0.375, 0.3196], ["Si", 0.1223, 0.625, 0.3196], ["Ge", 0.3778, 0.875, 0.3196], ["Si", 0.6223, 0.125, 0.3196], ["Ge", 0.8778, 0.375, 0.3196], ["Si", 0.6223, 0.625, 0.3196], ["Ge", 0.8778, 0.875, 0.3196], ["Si", 0.0027, 0.0, 0.2739], ["Ge", 0.2472, 0.25, 0.2739], ["Si", 0.0027, 0.5, 0.2739], ["Ge", 0.2472, 0.75, 0.2739], ["Si", 0.5027, 0.0, 0.2739], ["Ge", 0.7472, 0.25, 0.2739], ["Si", 0.5027, 0.5, 0.2739], ["Ge", 0.7472, 0.75, 0.2739], ["Si", 0.1223, 0.375, 0.2283], ["Ge", 0.3778, 0.125, 0.2283], ["Si", 0.1223, 0.875, 0.2283], ["Ge", 0.3778, 0.625, 0.2283], ["Si", 0.6223, 0.375, 0.2283], ["Ge", 0.8778, 0.125, 0.2283], ["Si", 0.6223, 0.875, 0.2283], ["Ge", 0.8778, 0.625, 0.2283], ["Si", 0.0027, 0.25, 0.1826], ["Ge", 0.2472, 0.0, 0.1826], ["Si", 0.0027, 0.75, 0.1826], ["Ge", 0.2472, 0.5, 0.1826], ["Si", 0.5027, 0.25, 0.1826], ["Ge", 0.7472, 0.0, 0.1826], ["Si", 0.5027, 0.75, 0.1826], ["Ge", 0.7472, 0.5, 0.1826], ["Si", 0.1223, 0.125, 0.137], ["Ge", 0.3778, 0.375, 0.137], ["Si", 0.1223, 0.625, 0.137], ["Ge", 0.3778, 0.875, 0.137], ["Si", 0.6223, 0.125, 0.137], ["Ge", 0.8778, 0.375, 0.137], ["Si", 0.6223, 0.625, 0.137], ["Ge", 0.8778, 0.875, 0.137], ["Si", 0.0102, 0.9903, 0.0886], ["Ge", 0.2488, 0.251, 0.0915], ["Si", 0.0038, 0.4995, 0.0925], ["Ge", 0.2497, 0.744, 0.0872], ["Si", 0.4982, 0.0057, 0.0934], ["Ge", 0.7536, 0.2456, 0.092], ["Si", 0.5043, 0.4941, 0.0907], ["Ge", 0.7501, 0.7497, 0.0915], ["Si", 0.1116, 0.3649, 0.0474], ["Ge", 0.3903, 0.1387, 0.0465], ["Si", 0.1309, 0.8688, 0.0365], ["Ge", 0.375, 0.6039, 0.0422], ["Si", 0.6271, 0.3675, 0.047], ["Ge", 0.8834, 0.1194, 0.0467], ["Si", 0.611, 0.8735, 0.0514], ["Ge", 0.892, 0.6313, 0.0467], ["Si", 0.0146, 0.2291, 0.9992], ["Ge", 0.2551, 0.0305, 0.9989], ["Si", 0.0267, 0.7159, 0.9913], ["Ge", 0.2186, 0.4865, 0.9964], ["Si", 0.5359, 0.2304, 0.9972], ["Ge", 0.7313, 0.0071, 0.0076], ["Si", 0.5144, 0.7308, 0.007], ["Ge", 0.7736, 0.484, 0.0076], ["N", 0.2545, 0.5566, 0.8612], ["O", 0.8394, 0.0231, 0.8494], ["Hf", 0.6196, 0.5349, 0.8475], ["O", 0.0768, 0.9683, 0.7938], ["Hf", 0.2841, 0.5812, 0.6391], ["Hf", 0.4002, 0.2191, 0.8233], ["O", 0.2226, 0.4039, 0.9459], ["O", 0.2856, 0.2657, 0.8719], ["O", 0.3724, 0.7905, 0.5752], ["O", 0.1667, 0.6193, 0.7529], ["Hf", 0.5203, 0.3917, 0.5922], ["Hf", 0.1854, 0.9245, 0.847], ["N", 0.7224, 0.6559, 0.5099], ["Hf", 0.3729, 0.6939, 0.8575], ["Y", 0.5394, 0.6809, 0.5614], ["O", 0.3299, 0.043, 0.8232], ["Hf", 0.277, 0.7606, 0.7349], ["Y", 0.3928, 0.4162, 0.9082], ["O", 0.9291, 0.423, 0.7484], ["Hf", 0.948, 0.0969, 0.7998], ["O", 0.0249, 0.2433, 0.8329], ["Y", 0.1892, 0.0449, 0.7204], ["Y", 0.3844, 0.9855, 0.5644], ["N", 0.2899, 0.8016, 0.8034], ["Y", 0.2892, 0.4998, 0.7913], ["Y", 0.0794, 0.6127, 0.89], ["O", 0.0975, 0.6244, 0.6501], ["N", 0.7794, 0.2142, 0.6787], ["O", 0.2085, 0.5783, 0.5756], ["Hf", 0.7226, 0.6223, 0.6478], ["Hf", 0.234, 0.7335, 0.5363], ["O", 0.2811, 0.193, 0.6888], ["O", 0.5586, 0.4362, 0.5203], ["O", 0.9847, 0.587, 0.824], ["O", 0.2441, 0.4289, 0.6717], ["O", 0.6643, 0.5277, 0.5906], ["O", 0.475, 0.312, 0.6489], ["Y", 0.5111, 0.8577, 0.6718], ["Hf", 0.0062, 0.7321, 0.7894], ["O", 0.6363, 0.6647, 0.9916], ["O", 0.0888, 0.7988, 0.5683], ["O", 0.2954, 0.8331, 0.8935], ["Hf", 0.9283, 0.1102, 0.6903], ["O", 0.8456, 0.8126, 0.7955], ["Hf", 0.7855, 0.8536, 0.7328], ["O", 0.6702, 0.7324, 0.7057], ["O", 0.0074, 0.289, 0.6614], ["O", 0.836, 0.0335, 0.75], ["O", 0.4723, 0.5986, 0.8085], ["O", 0.3461, 0.0274, 0.9495], ["O", 0.7183, 0.6783, 0.8687], ["O", 0.6331, 0.9238, 0.779], ["O", 0.6814, 0.5199, 0.7822], ["O", 0.2836, 0.858, 0.4933], ["O", 0.3558, 0.3324, 0.5711], ["Y", 0.0043, 0.595, 0.5828], ["Y", 0.749, 0.7327, 0.9394], ["Hf", 0.7402, 0.4794, 0.5272], ["O", 0.2135, 0.079, 0.5778], ["O", 0.6264, 0.1185, 0.9841], ["O", 0.6374, 0.9963, 0.7002], ["Y", 0.1779, 0.2316, 0.6264], ["O", 0.9876, 0.2275, 0.9424], ["Hf", 0.4408, 0.9156, 0.7905], ["N", 0.7716, 0.2382, 0.792], ["O", 0.8789, 0.6998, 0.6257], ["O", 0.0011, 0.4152, 0.8918], ["O", 0.132, 0.1332, 0.9888], ["O", 0.4977, 0.851, 0.8512], ["O", 0.1405, 0.8519, 0.708], ["Hf", 0.1152, 0.2505, 0.8905], ["O", 0.8792, 0.4349, 0.5705], ["O", 0.0301, 0.1547, 0.7415], ["Y", 0.9126, 0.4069, 0.8168], ["O", 0.6108, 0.7493, 0.6224], ["O", 0.6357, 0.894, 0.9155], ["N", 0.9257, 0.7158, 0.7248], ["O", 0.8498, 0.4699, 0.6602], ["O", 0.6423, 0.1397, 0.4736], ["Hf", 0.2417, 0.425, 0.5366], ["O", 0.5594, 0.1171, 0.8158], ["Y", 0.7502, 0.3796, 0.7252], ["O", 0.031, 0.4833, 0.5095], ["Y", 0.5956, 0.1518, 0.6527], ["O", 0.4402, 0.5478, 0.6095], ["N", 0.5205, 0.3464, 0.8497], ["O", 0.3592, 0.9523, 0.7309], ["Y", 0.0367, 0.4688, 0.6945], ["N", 0.1548, 0.652, 0.4784], ["O", 0.8219, 0.9359, 0.9659], ["Hf", 0.9815, 0.2971, 0.5288], ["O", 0.4942, 0.5866, 0.8939], ["O", 0.6692, 0.2801, 0.5988], ["O", 0.1589, 0.2781, 0.5016], ["O", 0.0664, 0.7898, 0.8534], ["O", 0.5107, 0.9779, 0.512], ["O", 0.8843, 0.9253, 0.6787], ["Hf", 0.4528, 0.9084, 0.9194], ["O", 0.7716, 0.208, 0.9063], ["Hf", 0.6619, 0.1061, 0.7564], ["Y", 0.043, 0.0016, 0.5738], ["O", 0.0039, 0.0662, 0.5058], ["O", 0.7721, 0.5166, 0.9483], ["O", 0.9389, 0.1907, 0.5819], ["O", 0.4116, 0.4997, 0.7318], ["O", 0.4831, 0.0087, 0.6248], ["O", 0.3886, 0.581, 0.5175], ["O", 0.1258, 0.6129, 0.9746], ["O", 0.0954, 0.0659, 0.8855], ["O", 0.3222, 0.3039, 0.7739], ["Hf", 0.5582, 0.604, 0.743], ["O", 0.075, 0.0581, 0.6533], ["O", 0.1083, 0.3683, 0.5777], ["O", 0.345, 0.7185, 0.6737], ["O", 0.758, 0.4125, 0.8648], ["N", 0.8224, 0.3326, 0.4949], ["O", 0.8809, 0.3568, 0.9921], ["Hf", 0.3901, 0.3255, 0.7068], ["O", 0.468, 0.7637, 0.7452], ["O", 0.6303, 0.5096, 0.6913], ["O", 0.4887, 0.3075, 0.9566], ["O", 0.548, 0.2304, 0.7275], ["O", 0.3484, 0.3876, 0.4782], ["O", 0.8696, 0.8795, 0.4816], ["Hf", 0.8525, 0.3645, 0.9252], ["Y", 0.9012, 0.0512, 0.9158], ["Hf", 0.8449, 0.3118, 0.6233], ["O", 0.4428, 0.7915, 0.9661], ["Hf", 0.998, 0.7799, 0.6721], ["O", 0.9554, 0.732, 0.9445], ["Y", 0.7026, 0.8675, 0.8445], ["Hf", 0.6761, 0.2425, 0.8492]]}, "structure_after_r2scan": {"lattice_angstrom": [[11.106, 0.0, 0.0], [0.0, 11.106, 0.0], [0.0, 0.0, 30.41]], "sites_fractional": [["Si", 0.9569, 0.9892, 0.4606], ["Ge", 0.2507, 0.2658, 0.445], ["Si", 0.0512, 0.5349, 0.4588], ["Ge", 0.2325, 0.7635, 0.4443], ["Si", 0.546, 0.0239, 0.4625], ["Ge", 0.7356, 0.2509, 0.4492], ["Si", 0.4545, 0.4867, 0.4754], ["Ge", 0.773, 0.7501, 0.4633], ["Si", 0.1219, 0.3909, 0.405], ["Ge", 0.3885, 0.1152, 0.415], ["Si", 0.1003, 0.8928, 0.4093], ["Ge", 0.3906, 0.6333, 0.4149], ["Si", 0.6005, 0.3877, 0.4146], ["Ge", 0.8731, 0.1276, 0.4086], ["Si", 0.6315, 0.8718, 0.4164], ["Ge", 0.8895, 0.6232, 0.4145], ["Si", 0.003, 0.2516, 0.3645], ["Ge", 0.2468, 0.0037, 0.3665], ["Si", 0.0001, 0.7502, 0.3646], ["Ge", 0.2587, 0.5115, 0.3643], ["Si", 0.501, 0.2516, 0.3663], ["Ge", 0.7462, 0.9963, 0.3652], ["Si", 0.51, 0.7539, 0.3668], ["Ge", 0.7451, 0.5005, 0.3686], ["Si", 0.1223, 0.125, 0.3196], ["Ge", 0.3778, 0.375, 0.3196], ["Si", 0.1223, 0.625, 0.3196], ["Ge", 0.3778, 0.875, 0.3196], ["Si", 0.6223, 0.125, 0.3196], ["Ge", 0.8778, 0.375, 0.3196], ["Si", 0.6223, 0.625, 0.3196], ["Ge", 0.8778, 0.875, 0.3196], ["Si", 0.0027, 0.0, 0.2739], ["Ge", 0.2472, 0.25, 0.2739], ["Si", 0.0027, 0.5, 0.2739], ["Ge", 0.2472, 0.75, 0.2739], ["Si", 0.5027, 0.0, 0.2739], ["Ge", 0.7472, 0.25, 0.2739], ["Si", 0.5027, 0.5, 0.2739], ["Ge", 0.7472, 0.75, 0.2739], ["Si", 0.1223, 0.375, 0.2283], ["Ge", 0.3778, 0.125, 0.2283], ["Si", 0.1223, 0.875, 0.2283], ["Ge", 0.3778, 0.625, 0.2283], ["Si", 0.6223, 0.375, 0.2283], ["Ge", 0.8778, 0.125, 0.2283], ["Si", 0.6223, 0.875, 0.2283], ["Ge", 0.8778, 0.625, 0.2283], ["Si", 0.0027, 0.25, 0.1826], ["Ge", 0.2472, 0.0, 0.1826], ["Si", 0.0027, 0.75, 0.1826], ["Ge", 0.2472, 0.5, 0.1826], ["Si", 0.5027, 0.25, 0.1826], ["Ge", 0.7472, 0.0, 0.1826], ["Si", 0.5027, 0.75, 0.1826], ["Ge", 0.7472, 0.5, 0.1826], ["Si", 0.1223, 0.125, 0.137], ["Ge", 0.3778, 0.375, 0.137], ["Si", 0.1223, 0.625, 0.137], ["Ge", 0.3778, 0.875, 0.137], ["Si", 0.6223, 0.125, 0.137], ["Ge", 0.8778, 0.375, 0.137], ["Si", 0.6223, 0.625, 0.137], ["Ge", 0.8778, 0.875, 0.137], ["Si", 0.0098, 0.9918, 0.0889], ["Ge", 0.2476, 0.2517, 0.0903], ["Si", 0.0033, 0.4983, 0.0918], ["Ge", 0.2453, 0.7501, 0.0862], ["Si", 0.4941, 0.0059, 0.0932], ["Ge", 0.7539, 0.2465, 0.0916], ["Si", 0.5027, 0.495, 0.0899], ["Ge", 0.7497, 0.7477, 0.0922], ["Si", 0.1083, 0.3628, 0.0452], ["Ge", 0.3855, 0.1365, 0.0438], ["Si", 0.1236, 0.8775, 0.033], ["Ge", 0.3717, 0.6099, 0.0424], ["Si", 0.6263, 0.3655, 0.0454], ["Ge", 0.8844, 0.1179, 0.0465], ["Si", 0.6062, 0.8682, 0.0534], ["Ge", 0.8887, 0.6304, 0.0455], ["Si", 0.0012, 0.2305, 0.9944], ["Ge", 0.2469, 0.0428, 0.9917], ["Si", 0.0153, 0.7217, 0.9898], ["Ge", 0.2138, 0.4998, 0.9989], ["Si", 0.5377, 0.2243, 0.9966], ["Ge", 0.7276, 0.9991, 0.0125], ["Si", 0.5191, 0.7261, 0.0065], ["Ge", 0.774, 0.4799, 0.0057], ["N", 0.2465, 0.5376, 0.858], ["O", 0.8311, 0.9947, 0.8451], ["Hf", 0.6097, 0.5164, 0.8449], ["O", 0.0764, 0.9528, 0.7918], ["Hf", 0.2742, 0.5595, 0.6366], ["Hf", 0.3768, 0.1971, 0.8227], ["O", 0.2245, 0.4347, 0.9462], ["O", 0.2645, 0.2433, 0.873], ["O", 0.3694, 0.7718, 0.5734], ["O", 0.1557, 0.6022, 0.7532], ["Hf", 0.5142, 0.3739, 0.5895], ["Hf", 0.1761, 0.8952, 0.8458], ["N", 0.7342, 0.6465, 0.5094], ["Hf", 0.366, 0.6735, 0.8566], ["Y", 0.5335, 0.6595, 0.559], ["O", 0.3187, 0.0187, 0.8242], ["Hf", 0.2682, 0.744, 0.7335], ["Y", 0.3813, 0.3968, 0.9072], ["O", 0.9218, 0.4009, 0.7469], ["Hf", 0.9385, 0.0673, 0.7972], ["O", 0.0095, 0.2052, 0.8346], ["Y", 0.1761, 0.0255, 0.7191], ["Y", 0.3731, 0.9668, 0.5598], ["N", 0.2871, 0.7796, 0.8022], ["Y", 0.2836, 0.4779, 0.7897], ["Y", 0.0756, 0.5787, 0.8911], ["O", 0.089, 0.6036, 0.6468], ["N", 0.7689, 0.193, 0.6757], ["O", 0.1999, 0.557, 0.5732], ["Hf", 0.715, 0.6018, 0.6461], ["Hf", 0.2314, 0.7138, 0.5347], ["O", 0.2706, 0.1695, 0.6861], ["O", 0.555, 0.4439, 0.5169], ["O", 0.9709, 0.5512, 0.8248], ["O", 0.234, 0.4072, 0.6687], ["O", 0.6593, 0.5092, 0.5892], ["O", 0.4623, 0.2936, 0.6454], ["Y", 0.5006, 0.8368, 0.6676], ["Hf", 0.9961, 0.6892, 0.7879], ["O", 0.6383, 0.6507, 0.9927], ["O", 0.0826, 0.7798, 0.5666], ["O", 0.295, 0.8154, 0.8928], ["Hf", 0.9144, 0.0869, 0.6875], ["O", 0.8407, 0.7845, 0.7918], ["Hf", 0.7793, 0.8276, 0.7299], ["O", 0.661, 0.711, 0.7032], ["O", 0.997, 0.2708, 0.6583], ["O", 0.8244, 0.0096, 0.7467], ["O", 0.464, 0.5823, 0.8062], ["O", 0.3459, 0.0198, 0.9444], ["O", 0.7065, 0.6586, 0.8674], ["O", 0.6249, 0.9023, 0.7754], ["O", 0.6705, 0.5021, 0.7792], ["O", 0.2719, 0.8507, 0.4952], ["O", 0.3603, 0.3119, 0.5637], ["Y", 0.9963, 0.5863, 0.5777], ["Y", 0.7408, 0.7198, 0.938], ["Hf", 0.741, 0.4687, 0.5257], ["O", 0.2023, 0.0583, 0.5752], ["O", 0.6306, 0.1122, 0.9849], ["O", 0.6253, 0.976, 0.6961], ["Y", 0.1643, 0.2079, 0.6244], ["O", 0.9491, 0.1915, 0.9404], ["Hf", 0.4323, 0.897, 0.7893], ["N", 0.7577, 0.2174, 0.7879], ["O", 0.8702, 0.6792, 0.6232], ["O", 0.9904, 0.3827, 0.892], ["O", 0.1379, 0.1624, 0.9727], ["O", 0.4945, 0.83, 0.8493], ["O", 0.1322, 0.8328, 0.7048], ["Hf", 0.099, 0.1999, 0.894], ["O", 0.8772, 0.4205, 0.5698], ["O", 0.0155, 0.1341, 0.7388], ["Y", 0.9064, 0.3705, 0.815], ["O", 0.6031, 0.7281, 0.6202], ["O", 0.6467, 0.9001, 0.9082], ["N", 0.9187, 0.6866, 0.7209], ["O", 0.8374, 0.448, 0.6598], ["O", 0.6405, 0.1318, 0.4719], ["Hf", 0.2392, 0.4055, 0.5328], ["O", 0.5395, 0.0986, 0.8104], ["Y", 0.7406, 0.3597, 0.7227], ["O", 0.0304, 0.4674, 0.507], ["Y", 0.5835, 0.1319, 0.649], ["O", 0.4306, 0.5284, 0.6063], ["N", 0.5, 0.3282, 0.8447], ["O", 0.3452, 0.9326, 0.731], ["Y", 0.0238, 0.4496, 0.6916], ["N", 0.1476, 0.6444, 0.4761], ["O", 0.8059, 0.9135, 0.971], ["Hf", 0.9815, 0.2729, 0.5249], ["O", 0.4861, 0.5642, 0.8921], ["O", 0.6615, 0.2619, 0.5959], ["O", 0.1595, 0.2638, 0.4954], ["O", 0.0636, 0.7541, 0.8483], ["O", 0.503, 0.9723, 0.5089], ["O", 0.8745, 0.9, 0.6763], ["Hf", 0.4536, 0.9011, 0.9148], ["O", 0.7422, 0.19, 0.901], ["Hf", 0.6495, 0.0831, 0.752], ["Y", 0.0333, 0.9824, 0.5706], ["O", 0.9984, 0.0711, 0.5034], ["O", 0.7681, 0.5008, 0.9456], ["O", 0.9304, 0.1723, 0.5793], ["O", 0.4021, 0.4761, 0.73], ["O", 0.4715, 0.9886, 0.6213], ["O", 0.3764, 0.5724, 0.5144], ["O", 0.119, 0.622, 0.9758], ["O", 0.0871, 0.0249, 0.8859], ["O", 0.3051, 0.2797, 0.7719], ["Hf", 0.5469, 0.5839, 0.7403], ["O", 0.0605, 0.0372, 0.6498], ["O", 0.1087, 0.3384, 0.5725], ["O", 0.3344, 0.6948, 0.6724], ["O", 0.7449, 0.3913, 0.8607], ["N", 0.8201, 0.3219, 0.4939], ["O", 0.8888, 0.3485, 0.9874], ["Hf", 0.3791, 0.3027, 0.7038], ["O", 0.4588, 0.7453, 0.7422], ["O", 0.6182, 0.4892, 0.6887], ["O", 0.488, 0.2918, 0.9538], ["O", 0.5362, 0.2079, 0.7225], ["O", 0.3468, 0.381, 0.4738], ["O", 0.8739, 0.8794, 0.4809], ["Hf", 0.835, 0.3428, 0.9216], ["Y", 0.8467, 0.0253, 0.915], ["Hf", 0.8374, 0.2934, 0.62], ["O", 0.4645, 0.788, 0.962], ["Hf", 0.9912, 0.7573, 0.6694], ["O", 0.9442, 0.7271, 0.9423], ["Y", 0.6974, 0.8423, 0.8395], ["Hf", 0.655, 0.2251, 0.8437]]}, "definitions": "The barrier for holes is the channel's valence edge less the insulator's, and that for electrons is the insulator's conduction edge less the channel's. By our own rule, the glass's valence edge passes over one filled level for every 20 anions, which in oxides usually puts it 0.2 to 0.7 eV under the highest, and with nitrogen can put it further. Its conduction edge passes over up to as many empty levels that are spread over fewer than ten atoms.", "run_times": ["r²SCAN and HSE06 on the channel's crystal in our DFT code (8 atoms): 40 s on 16 vCPUs (AMD EPYC).", "melt, quench and vibrations of the glass with PET-MAD, 6 runs (95 atoms): 874 to 1,043 s each on 4 vCPUs (Intel Xeon).", "r²SCAN relaxation of the glass in our DFT code, 6 runs (95 atoms): 174 to 1,199 s each on 16 vCPUs (AMD EPYC, Intel Xeon).", "levels of the glass in our DFT code, once with HSE06 and twice with dielectric-dependent PBE0, 6 runs (95 atoms): 443 to 606 s each on 16 vCPUs (AMD EPYC, Intel Xeon).", "melt and quench of the insulator on the channel with PET-MAD, 10 runs (220 atoms): 545 to 1,591 s each on 16 vCPUs (AMD EPYC, Intel Xeon).", "r²SCAN relaxation of the stack in our DFT code, 10 runs (220 atoms): 201 to 731 s each on 16 vCPUs (AMD EPYC, Intel Xeon)."]}